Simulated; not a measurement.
{"step": "Ir(EtCp)(cod)* → Ir(EtCp)* + cod*", "covered_by": "CO*, 6 in the cell, or 3.7 a nm²", "abbreviations": {"EtCp": "ethylcyclopentadienyl, C7H9", "cod": "1,5-cyclooctadiene, C8H12"}, "face": "Ir(111)", "about": "Part of a network of reactions for the thermal atomic layer deposition of Ir on itself. The slab was cut from the crystal at rev-vdW-DF2's lattice (a = 3.859 Å), and is 11.1 Å thick, with its lowest 67% of atoms held. In rev-vdW-DF2's tests of this slab with Cl, CO and an adatom, a finer k-mesh than the energies' moved an energy of adsorption by up to 0.02 eV (1.0%), a wider cell (where the site was the same) by 0.05 eV (2.3%), and more held layers by 0.06 eV (2.9%), where the percentages are of those energies' mean size.", "method": "Plane-wave PAW DFT in our DFT code. rev-vdW-DF2 made the structures and vibrations, from starts that learned potentials proposed, and r²SCAN+rVV10, optB88-vdW and RPBE are single points on those structures. optB88-vdW is close kin to rev-vdW-DF2, so their agreement shows little. RPBE has no dispersion, so it binds large fragments too weakly, to the slab and to each other. A star marks what is adsorbed. Energies are electronic, with no zero-point energy unless they say so. PET-MAD ran with D3 dispersion. The slab is Ir150, with its lowest 100 atoms held, in a cell of 1.61 nm² by 32.5 Å, with a dipole correction. Its k-mesh is 2×2 shifted for structures and 3×3 shifted for energies, which are extrapolated from a Gaussian smearing of 0.2 eV. Each energy had a search for lower electronic states. rev-vdW-DF2's also tested for a magnet, and the other methods have spin only where it found one. In a bond or a structure the slab's atoms are marked (s) and the layer's (l), and z is from the slab's highest atom under the layer alone. Atoms count as bonded within 1.22 times the sum of their covalent radii plus 0.1 Å, and hollows of different stacking aren't told apart. Wavenumbers are with the slab held still, so by the reduced mass the stretch of a bond to one of its atoms is too low, by up to about half where that atom is much the lighter. The layer is held still too, so the stretch of a heavy atom's bond to one of its light atoms can be several times too low. The layer's copies are spectators, and whatever the equation names is added to them. Every structure has that same count, which stay whole on the slab but are arranged anew, and its energy is taken against the layer alone, as its own search arranged it, which needn't be the lowest way. What is added can squeeze the spectators into the rest of a small cell, which can cost more than on a wide face at this coverage. Only a metal atom that is added, bare or in a complex, may bond to spectators, and not if one of its ligands is their like. Any other bond to one counts as another species, and so as another step. Whether such a layer would form, or last at a process's temperature, isn't tested here. Each reactant and product is at its lowest found, in a cell of its own with the whole layer. But Ir(EtCp)(cod)* was sought by landing the free molecule, so a lower form may lie behind a barrier. A path may pass through such a form, and the values still count from the given one.", "the_layer_alone_in_rev-vdW-DF2": {"copies_by_their_bonds": {"C to 1 Ir": 6}}, "search": "The learned potential PET-MAD began 64 scans, tried tops in 208 further arrangements of the spectators, and refined the lowest. DFT tried 3 of its lowest paths, and a lower one may exist. Moves between sites, of the spectators too, are taken to be faster than the step.", "known_errors": ["Against 15 barriers of small molecules on Ru, Rh, Ir and NiAl, derived from measurements (three are those of functionals that match molecular beams, one of them RPBE), the mean absolute error was 0.41 eV (46% of the mean size) in rev-vdW-DF2, 0.50 (55%) in r²SCAN+rVV10, 0.35 (39%) in optB88-vdW and 0.16 (18%) in RPBE. On average rev-vdW-DF2 put the 7 from the gas 0.56 eV (77%) too low, the 5 splittings on the surface 0.29 eV (31%) too low and the 3 recombinations 0.28 eV (22%) too high. In rev-vdW-DF2, 29 differences between them of over 0.2 eV (0.87 on average) were 58% off, and 86% had the right sign. So rev-vdW-DF2 missed our pass mark (0.2 eV and 25%, with differences under 50% off and 85% right in sign). RPBE met it. Trends between faces are barely tested. No measured case had a halogen, a precursor or a large ligand, or was on Mo or a silicide.", "In all 26 whole reactions that were checked against tabulated enthalpies (of metal halides, carbonyls and RuO₄), all four methods put the way from the gaseous precursor to the film too far uphill, by a mean 1.6 to 1.9 eV a molecule (47% to 57% of the mean size). Their spread doesn't show this error, and how it's shared among the steps is unknown.", "That check is of clean faces. Among spectators only two values were checked, water's binding among O on Ru and CO's barrier to burning among O on Rh (with 0.44 of a layer, against the measured 0.5), and the mean absolute error was 0.18 eV (20% of the mean size) in rev-vdW-DF2, 0.33 (37%) in r²SCAN+rVV10, 0.18 (21%) in optB88-vdW and 0.27 (30%) in RPBE. These are too few for a pass.", "A lower arrangement may exist. A fragment that is no step's reactant has seldom had such a start.", "Of 161 random states and tops on covered faces, a search twice as long from another seed found one lower by over 0.1 eV for 29 (18%), by 1.12 eV at most, and only a higher one for 25. It found one for 1 of the 2 that had none.", "In 14 random cases with no spin in the narrower cells, VASP's r²SCAN+rVV10 gave the saddles' heights over their two ends within 0.008 eV of this program's on average (1.0% of their mean size), and 0.04 eV at worst."], "outcome": "The top is a saddle that was converged on DFT's forces, with a negative curvature along its mode. DFT relaxations from its two sides gave the structures before and after it. Those could stop at 0.05 eV/Å, so either may be a shelf and no true minimum. It's the highest point of a path of several stages, not all of which DFT followed. The reactants are still whole on both sides of this saddle, so it only changes how they're bound. A further search went on from there towards the products, and its top lies 1.58 eV lower in rev-vdW-DF2.", "top_above_the_reactants_eV": {"covered": {"rev-vdW-DF2": 1.83, "r²SCAN+rVV10": 1.8, "optB88-vdW": 1.93, "RPBE": 2.49, "range": "0.69 eV, 34% of their mean size (0.13 eV without RPBE)"}, "clean": {"r²SCAN+rVV10": 1.6, "optB88-vdW": 1.7, "RPBE": 2.43}}, "top_above_the_free_molecule_eV": {"covered": {"rev-vdW-DF2": 0.43, "r²SCAN+rVV10": -0.01, "optB88-vdW": 0.26, "RPBE": 3.38, "range": "3.39 eV, 332% of their mean size (0.44 eV without RPBE)", "signs": "too near zero to tell"}, "clean": {"r²SCAN+rVV10": -0.06, "optB88-vdW": 0.24, "RPBE": 2.68}}, "rise_of_the_top_from_the_clean_face_eV": {"r²SCAN+rVV10": 0.05, "optB88-vdW": 0.03, "RPBE": 0.71, "signs": "too near zero to tell"}, "rates": {"about": "By transition-state theory, at kT/h over the highest in free energy of the top and the two sides, with no tunnelling, diffusion or count of equivalent paths. Where two fragments meet, a constant is per site, and is to be multiplied by both coverages. The adsorbate's atoms vibrate harmonically on a rigid slab, with imaginary modes and those under 50 cm⁻¹ raised to that, which understates the entropy of what is loosely bound. They leave out the layer's own vibrations and the entropy of its arrangements. The products apart have no energy here, so no rise to them is counted.", "°C": [200, 300, 400], "forward": {"rev-vdW-DF2_zero_point_change_to_the_top_eV": -0.13, "rev-vdW-DF2_prefactor_over_the_top_at_300_°C_per_s": "1.1e+13", "log10_rate_constant_per_s": {"rev-vdW-DF2": [-5.2, -1.9, 0.4], "r²SCAN+rVV10": [-4.9, -1.7, 0.6], "optB88-vdW": [-6.3, -2.9, -0.4], "RPBE": [-12.3, -7.8, -4.6], "range": [7.4, 6.1, 5.2], "range_without_RPBE": [1.4, 1.2, 1.0]}}, "from_the_gas": {"about": "Of an ideal gas that is trapped at every collision, and then either leaves or takes this step, on 15 sites a nm². It assumes a free way to where the path begins, which may be a ready hole in the layer, so the real chance may be orders of magnitude lower.", "collisions_per_site_and_s_at_10_Pa": [4100.0, 3700.0, 3400.0], "log10_chance_per_collision_if_the_way_in_is_free": {"rev-vdW-DF2": [-8.7, -8.0, -7.5], "r²SCAN+rVV10": [-4.0, -4.2, -4.2], "optB88-vdW": [-6.9, -6.5, -6.2], "RPBE": [-40.1, -34.0, -29.6], "range": [36.1, 29.8, 25.4], "range_without_RPBE": [4.7, 3.8, 3.3]}}}, "in_rev-vdW-DF2": {"apart": {"Ir(EtCp)(cod)*": "no bond to the slab"}, "along_the_path": {"before": {"eV_against_the_top_on_the_structures_mesh": -1.4, "parting_Ir1–C20_Å": 2.11, "bonded": "C to 1 Ir"}, "top": {"eV_against_the_top_on_the_structures_mesh": 0.0, "parting_Ir1–C20_Å": 2.27, "bonded": "C to 1 Ir (×2)"}, "after": {"eV_against_the_top_on_the_structures_mesh": -1.11, "parting_Ir1–C20_Å": 2.28, "bonded": "Ir to 1 Ir; C to 1 Ir (×2)"}}, "at_the_top": {"bonds_to_the_slab_Å": {"C18–Ir(s)": [2.14], "C20–Ir(s)": [2.19]}, "own_bonds_Å": {"C2–C6": 1.53, "Ir1–C9": 2.24, "C6–C9": 1.5, "Ir1–C10": 2.19, "C9–C10": 1.44, "Ir1–C12": 2.18, "C10–C12": 1.44, "Ir1–C14": 2.19, "C12–C14": 1.43, "Ir1–C16": 2.21, "C9–C16": 1.43, "C14–C16": 1.45, "Ir1–C18": 2.42, "Ir1–H19": 1.86, "C18–H19": 1.22, "Ir1–C20": 2.27, "C18–C20": 1.5, "Ir1–H21": 1.86, "C20–H21": 1.21, "C20–C22": 1.53, "C22–C25": 1.55, "C25–C28": 1.49, "C28–C30": 1.36, "C30–C32": 1.5, "C18–C35": 1.53, "C32–C35": 1.53}, "bader_charge_e": 0.61, "bader_charges_e": {"Ir1": 0.47, "C2": 0.03, "C6": 0.06, "C9": -0.05, "C10": -0.08, "C12": -0.07, "C14": -0.07, "C16": -0.09, "C18": -0.15, "C20": -0.24, "C22": 0.05, "C25": 0.05, "C28": -0.04, "C30": -0.04, "C32": 0.04, "C35": 0.05}, "work_function_eV": {"the_layer_alone": 5.98, "with_it": 4.15}, "wavenumbers_cm-1": "157i 27 40 52 54 63 81 85 95 138 149 157 172 185 217 227 258 266 290 316 327 334 362 381 414 420 479 526 539 581 606 629 669 685 722 747 762 783 805 815 834 839 846 864 868 880 890 904 961 970 973 979 987 996 1021 1039 1043 1046 1051 1075 1114 1129 1166 1183 1188 1202 1202 1205 1243 1244 1278 1285 1295 1307 1319 1335 1340 1357 1366 1372 1384 1398 1407 1411 1419 1435 1446 1454 1461 1584 1924 1976 2866 2908 2909 2918 2929 2936 2951 2952 2965 2989 2994 3010 3027 3028 3052 3073 3129 3141 3153", "to_the_nearest_spectators_Å": ["H5–O(l) 2.61", "H37–O(l) 2.65", "H23–C(l) 2.83"], "structure_Å": "Ir1 0.00 0.00 3.14; C2 -2.80 2.35 3.82; H3 -2.39 2.49 4.83; H4 -2.04 2.67 3.08; H5 -3.66 3.02 3.71; C6 -3.21 0.90 3.57; H7 -3.57 0.79 2.53; H8 -4.07 0.64 4.21; C9 -2.14 -0.11 3.81; C10 -1.81 -1.22 2.94; H11 -2.32 -1.45 2.00; C12 -0.76 -2.00 3.54; H13 -0.31 -2.89 3.11; C14 -0.43 -1.39 4.79; H15 0.32 -1.74 5.49; C16 -1.27 -0.22 4.94; H17 -1.26 0.46 5.78; C18 1.24 1.70 1.94; H19 0.05 1.61 2.21; C20 1.92 0.36 1.98; H21 1.18 -0.58 1.82; C22 3.17 -0.01 2.78; H23 4.07 0.22 2.18; H24 3.16 -1.11 2.89; C25 3.36 0.64 4.18; H26 3.80 1.64 4.06; H27 4.10 0.03 4.71; C28 2.11 0.73 4.99; H29 1.93 -0.08 5.70; C30 1.23 1.76 4.99; H31 0.44 1.75 5.74; C32 1.31 3.02 4.18; H33 0.31 3.47 4.14; H34 1.95 3.76 4.70; C35 1.83 2.86 2.74; H36 1.60 3.80 2.21; H37 2.93 2.77 2.70; Ir(s) 0.84 2.18 -0.10; Ir(s) 2.19 -0.15 -0.13; O(l) -5.68 4.50 2.96; O(l) 4.61 4.80 2.97; C(l) 6.32 1.88 1.81"}}, "notes": ["Ir(EtCp)(cod)* is bound differently on the clean face (C to 1 Ir), so the two faces' values are of unlike states.", "On the clean face, the reactants are still whole on both sides of the saddle, so it only changes how they're bound. ", "In RPBE the reactant lies above the free molecule at this structure, so barriers and rates from that state mean little there."], "run_times": ["a search for a fragment's layers with the learned potential PET-MAD (212 atoms): 5,103 s on 16 vCPUs (AMD EPYC).", "anneals by molecular dynamics, and relaxations with a learned potential, and not DFT (162 atoms): 127 s on one shared H100.", "relaxations with a learned potential, and not DFT (162 atoms): 2 s on one shared H100.", "rev-vdW-DF2 relaxation of a slab in our DFT code, 4 runs (162 atoms): 165 to 531 s each on 16 vCPUs (AMD EPYC).", "a run of our DFT code that needed more memory, 3 runs (162 to 199 atoms): 282 to 1,073 s each on 16 vCPUs (AMD EPYC, Intel Xeon).", "rev-vdW-DF2 single point on a slab in our DFT code, with a search for lower electronic states, 3 runs (162 to 199 atoms): 805 to 3,113 s each on 32 vCPUs (AMD EPYC, Intel Xeon).", "a search for a fragment's poses with the learned potential PET-MAD (187 atoms): 888 s on 16 vCPUs (AMD EPYC).", "a search for a step's saddles with the learned potential PET-MAD, 3 runs (187 to 199 atoms): 4,746 to 12,788 s each on 16 vCPUs (AMD EPYC, Intel Xeon).", "a search for a fragment's poses among spectators with the learned potential PET-MAD (199 atoms): 847 s on 16 vCPUs (AMD EPYC).", "rev-vdW-DF2 search for a saddle and its ends in our DFT code, with the learned potential PET-MAD choosing the steps, 2 runs (199 atoms): 6,202 to 35,577 s each on 16 vCPUs (Intel Xeon).", "r²SCAN+rVV10 single point on a slab in our DFT code, with a search for lower electronic states, 2 runs (162 to 199 atoms): 1,247 to 1,695 s each on 16 vCPUs (Intel Xeon).", "optB88-vdW single point on a slab in our DFT code, with a search for lower electronic states, 2 runs (162 to 199 atoms): 290 to 430 s each on 16 vCPUs (AMD EPYC, Intel Xeon).", "RPBE single point on a slab in our DFT code, with a search for lower electronic states, 2 runs (162 to 199 atoms): 220 to 374 s each on 16 vCPUs (AMD EPYC, Intel Xeon).", "rev-vdW-DF2 single point on a slab in our DFT code, with a search for lower electronic states (162 atoms): 399 s on 16 vCPUs (Intel Xeon).", "rev-vdW-DF2 force constants of an adsorbate by finite differences in our DFT code, 7 runs (199 atoms): 2,369 to 8,898 s each on 16 vCPUs (Intel Xeon)."]}